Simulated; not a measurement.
{"formula": "SrSnO3", "space_group": "R-3", "property": "elastic stiffness", "method": {"name": "r²SCAN, from the stresses under strains of about 1% with the atoms relaxed, at 0 K", "program": "dft", "known_error": "In our tests of r²SCAN on semiconductors and insulators without moments, the bulk modulus was typically 6% from the measured one (167 crystals), and the shear modulus 4%, mostly too high (57)."}, "notes": ["The constants are the independent ones, in Voigt's notation, with x along a and y in the plane of a and b.", "The first three moduli are a polycrystal's, as Hill's means of Reuss's and Voigt's bounds, and they give the sound speeds and the Debye temperature. The hydrostatic bulk modulus is a single crystal's, in the limit of zero pressure. The minimum conductivity is Cahill's estimate of what vibrations alone would carry in the same solid fully disordered, at high temperature, and isn't the crystal's.", "An elastically stable crystal can still have unstable vibrations.", "The values leave out spin–orbit coupling.", "The remaining notes are on the crystal's structure and ground state.", "The gap in r²SCAN is typically 20 to 30% too narrow, by our tests."], "values": {"bulk_modulus_GPa": 124, "shear_modulus_GPa": 49.8, "young_modulus_GPa": 132, "poisson_ratio": 0.32, "elastically_stable": true, "elastic_constants_GPa": {"C11": 224, "C12": 120, "C13": 73.2, "C33": 163, "C44": 49.1, "C14": 6.7, "C15": 16.4}, "density_g_per_cm3": 5.74, "hydrostatic_bulk_modulus_GPa": 120, "bulk_modulus_bounds_GPa": [120, 127], "shear_modulus_bounds_GPa": [46.6, 52.9], "universal_anisotropy_index": 0.74, "bulk_over_shear_modulus": 2.49, "young_moduli_along_x_y_z_GPa": [137, 137, 132], "linear_compressibilities_along_x_y_z_per_TPa": [1.98, 1.98, 4.36], "longitudinal_sound_speed_km_per_s": 5.75, "transverse_sound_speed_km_per_s": 2.94, "mean_sound_speed_km_per_s": 3.3, "debye_temperature_K": 401, "minimum_lattice_thermal_conductivity_W_per_m_K": 1.1}, "measured": ["Measured on SrSnO3 (perovskite, Pnma): density 6.434 g/cm³ (from unit-cell volume)."], "structure": {"cell": {"a": 5.609, "c": 16.193}, "sites": [["Sr", "6c", 0, 0, 0.1337], ["Sn", "6c", 0, 0, 0.3421], ["O", "18f", 0.0144, 0.402, 0.9272]], "relaxed_in": "r²SCAN", "starting_structure": "a calculated one from the Open Quantum Materials Database"}, "ground_state": {"method": "r²SCAN", "program": "dft", "energy_above_hull_meV_per_atom": 64, "magnetic_order": "none"}, "notes_on_the_results": {"notes": ["The remaining notes are on the crystal's structure and ground state.", "The crystal lies 64 meV per atom above another structure of this formula, a measured one (COD 9014162) in space group Pnma."]}, "run_times": {"this_property": ["r²SCAN relaxation in a fixed cell for the elastic constants, 4 runs (10 atoms, 5×5×5 k-mesh): from 13 s (5 steps) to 17 s (4 steps) on 16 vCPUs (Intel Xeon), summing to 60 s.", "r²SCAN relaxation in a fixed cell for the elastic constants (10 atoms, 5×5×5 k-mesh, 3 steps): 17 s on 4 vCPUs (Intel Xeon).", "Together these used 17 vCPU-minutes."]}}